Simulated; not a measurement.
{"material": "amorphous Dy₀.₆Al₀.₄O₁.₅ on monolayer WS₂", "family": "amorphous insulators on monolayer channels", "design": {"channel": "WS2", "host": "Dy", "guest": "Al", "share": 0.4, "nitrogen": 0}, "what": "one periodic stack of amorphous Dy₀.₆Al₀.₄O₁.₅ and monolayer WS₂, with two interfaces", "formula": "Al19Dy29W12H8O76S24", "method": "A stack is periodic, with one perfect trigonal prismatic sheet of 12 formula units between the two faces of a film of the insulator. The film was melted and quenched alone by the learned potential PET-MAD, with every mass set to 25 u, and four hydrogens on each face, which extra anions balance (two H₂O in an oxide). Restraints kept it within 21 Å, the anions apart, and each hydrogen on an anion near its face. That potential, with D3's dispersion, laid the sheet on the film and set the stack's height. Then r²SCAN+rVV10 relaxed its atoms for up to about eight steps at Γ, and r²SCAN at one other k-point lined up the sheet and the film's middle by the potentials at their atoms. The insulator's edges are medians over 6 cells of the glass alone, which PET-MAD quenched and r²SCAN relaxed. They are from PBE0 with 1/ε∞ of exact exchange, in one snapshot of PET-MAD's zero-point and 300 K vibrations. The sheet is cut from the 2H crystal, as r²SCAN+rVV10 relaxes that. Its edges are the free sheet's in HSE06, each moved as spin–orbit coupling moves r²SCAN's. The code is our DFT code, but for the crystal, the spin–orbit shifts and the glass's ε∞, which are VASP's.", "check_against_measurements": {"summary": "This method failed its check, against 20 barriers for holes by photoemission on MoS₂ and WS₂ of one or more layers. A change of insulator was 1.31 eV off (root mean square), where 0.5 was allowed and predicting no change gives 1.28. The values were 1.0 eV off, and the worst, one each of TiO₂ and ZnO, 2.5 eV. Three changes of channel on silica were 0.95 eV off, against 0.57. Six conduction edges by internal photoemission were from 0.4 eV too low to 1.4 eV too high. These figures are from before hydrogen was tethered to the anions in the melt. The channel's gap, which the barrier for electrons subtracts, is unchecked, as are the density, the permittivity and the bonds.", "properties": {}}, "known_limit": "Where our DFT code holds a lanthanide's 4f shell in the core, it uses pslibrary's PAW files with an added f projector. That projector was set by agreement with VASP, so a repeat in VASP isn't wholly independent.", "caveats": ["The barriers rest on the dipoles of the film's faces, which the potential and the assumed amount of hydrogen set, and the standard errors leave that out. The potential feels no long-range field, and nothing keeps a film unpolarised. So a stack's barriers are for the film's middle, between faces whose own can differ by 2 eV. An insulator that is grown on a sheet may meet it quite differently, and its screening of the sheet's gap isn't included.", "A stack has a gap if r²SCAN gives it over 0.3 eV at its one k-point. The others are averaged in, and the mean is unsound if they are the majority.", "The learned potential treated Dy as Y. DFT has Dy with its 4f shell in the core, so the edges leave out any 4f levels.", "By our own rule, a cell is partly crystallised if its cations' strongest Bragg peak is over half a perfect crystal's. Glassy ones have 0.15 to 0.4 of it, and some lie between.", "The hybrid's gaps of these glasses can miss those of real films by about 2 eV either way. Silica's is 9.9 eV against a measured 8.9 (Afanas'ev and Stesmans, 2000).", "The quick quench leaves defects in some films, such as molecules of water, or silicon with under four anions."], "this_stack": {"electron_barrier_ev": 2.717, "hole_barrier_ev": 1.45, "r2scan_gap_at_one_k_point_ev": 2.266}, "mean_of_all_stacks": {"electron_barrier_ev": 2.93, "hole_barrier_ev": 1.237, "percent_with_a_gap": 100.0}, "partly_crystallised": false, "strongest_bragg_peak_of_the_cations": 0.153, "closest_pair_across_without_hydrogen": {"atoms": "S–O", "angstrom": 2.91}, "hydrogens_on_no_anion": 0, "oxygens_with_two_or_more_hydrogens": 1, "quench_ps": 14.7, "structure_from_learned_potential": {"lattice_angstrom": [[10.97, 0.0, 0.0], [-5.485, 9.5, 0.0], [0.0, 0.0, 25.011]], "sites_fractional": [["W", 0.1439, 0.6683, 0.0616], ["S", 0.8111, 0.3347, 0.999], ["S", 0.8103, 0.3344, 0.1235], ["W", 0.3104, 0.0011, 0.0612], ["S", 0.9779, 0.6681, 0.999], ["S", 0.9774, 0.6684, 0.1244], ["W", 0.1445, 0.1694, 0.0609], ["S", 0.8109, 0.8342, 0.9996], ["S", 0.8113, 0.8353, 0.1241], ["W", 0.3102, 0.5011, 0.0613], ["S", 0.9771, 0.1681, 0.9988], ["S", 0.9782, 0.169, 0.1239], ["W", 0.4777, 0.8354, 0.0622], ["S", 0.1437, 0.5017, 0.9988], ["S", 0.144, 0.5017, 0.1237], ["W", 0.4775, 0.3354, 0.0609], ["S", 0.144, 0.0015, 0.9987], ["S", 0.1435, 0.0033, 0.1228], ["W", 0.6446, 0.6684, 0.0618], ["S", 0.311, 0.3352, 0.9984], ["S", 0.3114, 0.3358, 0.1232], ["W", 0.8116, 0.0017, 0.0616], ["S", 0.4776, 0.6688, 0.0003], ["S", 0.477, 0.6675, 0.124], ["W", 0.6439, 0.1679, 0.0613], ["S", 0.3117, 0.835, 0.9993], ["S", 0.3107, 0.8355, 0.1241], ["W", 0.8114, 0.5022, 0.0614], ["S", 0.4772, 0.1677, 0.9988], ["S", 0.4758, 0.168, 0.1234], ["W", 0.9774, 0.8341, 0.0615], ["S", 0.645, 0.5025, 0.9988], ["S", 0.6441, 0.5022, 0.1235], ["W", 0.9776, 0.335, 0.0613], ["S", 0.6444, 0.0009, 0.9993], ["S", 0.6459, 0.0026, 0.1241], ["O", 0.4461, 0.521, 0.662], ["O", 0.042, 0.6533, 0.7508], ["O", 0.2015, 0.5447, 0.7084], ["O", 0.8414, 0.751, 0.2576], ["O", 0.2251, 0.1941, 0.2297], ["O", 0.0695, 0.261, 0.5169], ["O", 0.3471, 0.6896, 0.592], ["Al", 0.8621, 0.2328, 0.6862], ["Al", 0.0885, 0.2625, 0.7755], ["O", 0.2269, 0.6698, 0.8182], ["Dy", 0.2903, 0.0369, 0.603], ["O", 0.5243, 0.7689, 0.2472], ["O", 0.9939, 0.5791, 0.4721], ["O", 0.4425, 0.6276, 0.3397], ["Dy", 0.6549, 0.1802, 0.3783], ["O", 0.3298, 0.924, 0.5369], ["Al", 0.1173, 0.004, 0.7849], ["Al", 0.1834, 0.7911, 0.7898], ["O", 0.5275, 0.9924, 0.4432], ["O", 0.7983, 0.9397, 0.8856], ["O", 0.4696, 0.1637, 0.3476], ["Dy", 0.0236, 0.0708, 0.655], ["O", 0.8285, 0.9882, 0.2546], ["O", 0.8202, 0.0762, 0.4587], ["Dy", 0.7962, 0.681, 0.5527], ["O", 0.3257, 0.7786, 0.2934], ["O", 0.6654, 0.5853, 0.3471], ["O", 0.4789, 0.718, 0.7355], ["Dy", 0.3034, 0.1795, 0.3918], ["Al", 0.9645, 0.8756, 0.4123], ["Dy", 0.2004, 0.6938, 0.5351], ["Al", 0.4845, 0.5009, 0.5963], ["O", 0.8668, 0.1389, 0.6296], ["Dy", 0.7806, 0.5322, 0.4201], ["Al", 0.4799, 0.4915, 0.3527], ["Al", 0.0993, 0.6865, 0.4209], ["O", 0.751, 0.5221, 0.8439], ["O", 0.4105, 0.4114, 0.4137], ["O", 0.9388, 0.6141, 0.5911], ["Dy", 0.9883, 0.7386, 0.6695], ["Dy", 0.8147, 0.0125, 0.8044], ["Dy", 0.9351, 0.3435, 0.4823], ["Al", 0.6466, 0.9407, 0.4694], ["O", 0.5848, 0.9319, 0.3392], ["O", 0.08, 0.4705, 0.5647], ["O", 0.0544, 0.1116, 0.8115], ["Dy", 0.6584, 0.7289, 0.6929], ["Dy", 0.9909, 0.0442, 0.5085], ["O", 0.7883, 0.3129, 0.5598], ["Dy", 0.669, 0.3786, 0.6682], ["O", 0.609, 0.3412, 0.235], ["O", 0.5815, 0.7734, 0.4408], ["Dy", 0.8535, 0.6822, 0.7904], ["O", 0.9849, 0.7353, 0.3875], ["O", 0.6507, 0.521, 0.4894], ["O", 0.8797, 0.9093, 0.3597], ["Al", 0.3768, 0.9886, 0.4727], ["Dy", 0.4594, 0.7804, 0.8097], ["O", 0.0928, 0.0255, 0.5783], ["O", 0.2595, 0.1511, 0.669], ["O", 0.1592, 0.6309, 0.3675], ["O", 0.3451, 0.42, 0.5515], ["O", 0.4021, 0.1583, 0.4696], ["O", 0.028, 0.9239, 0.7237], ["O", 0.5194, 0.299, 0.7296], ["Dy", 0.4554, 0.5612, 0.4783], ["O", 0.0019, 0.3423, 0.4038], ["Al", 0.3663, 0.642, 0.2786], ["O", 0.6767, 0.1689, 0.697], ["Dy", 0.3992, 0.7715, 0.3958], ["O", 0.1931, 0.9239, 0.2348], ["Al", 0.3388, 0.2317, 0.7283], ["O", 0.2108, 0.8361, 0.6442], ["Al", 0.1677, 0.3688, 0.5693], ["Dy", 0.693, 0.8033, 0.3113], ["O", 0.1549, 0.3232, 0.637], ["Dy", 0.5924, 0.3102, 0.5218], ["O", 0.9859, 0.5918, 0.2753], ["Al", 0.5271, 0.7878, 0.5806], ["O", 0.7222, 0.3179, 0.4525], ["O", 0.0835, 0.8532, 0.8216], ["Dy", 0.1338, 0.7856, 0.3092], ["O", 0.7925, 0.4164, 0.3504], ["O", 0.7502, 0.8102, 0.7731], ["Dy", 0.7684, 0.5213, 0.2818], ["Al", 0.2385, 0.3232, 0.274], ["O", 0.2343, 0.4782, 0.2623], ["Dy", 0.6622, 0.0901, 0.6033], ["O", 0.0842, 0.0567, 0.4295], ["Dy", 0.0404, 0.0161, 0.2669], ["O", 0.8184, 0.1942, 0.3229], ["O", 0.7685, 0.5967, 0.7085], ["O", 0.0981, 0.2188, 0.317], ["O", 0.1875, 0.0109, 0.327], ["Al", 0.2695, 0.4387, 0.6855], ["Al", 0.1143, 0.5404, 0.7691], ["Al", 0.4986, 0.9047, 0.2768], ["O", 0.6201, 0.9336, 0.5388], ["O", 0.2477, 0.8519, 0.4331], ["O", 0.8948, 0.4025, 0.665], ["Dy", 0.3962, 0.1502, 0.2647], ["O", 0.577, 0.8711, 0.6433], ["O", 0.956, 0.3444, 0.2335], ["O", 0.8906, 0.8144, 0.478], ["O", 0.6223, 0.4642, 0.5957], ["Dy", 0.9407, 0.1337, 0.3783], ["O", 0.2544, 0.333, 0.7428], ["O", 0.5606, 0.733, 0.8807], ["O", 0.3466, 0.8859, 0.7551], ["O", 0.3041, 0.6406, 0.4725], ["Dy", 0.0066, 0.4261, 0.3215], ["Dy", 0.5144, 0.1055, 0.7634], ["Al", 0.9291, 0.4483, 0.5968], ["O", 0.5395, 0.0565, 0.2439], ["O", 0.581, 0.6685, 0.5632], ["O", 0.3007, 0.1076, 0.7794], ["O", 0.6129, 0.0096, 0.8091], ["Dy", 0.3501, 0.7616, 0.6771], ["O", 0.9422, 0.1684, 0.7304], ["O", 0.3933, 0.3521, 0.3077], ["O", 0.0433, 0.3802, 0.7993], ["Dy", 0.7749, 0.1427, 0.2393], ["O", 0.8462, 0.8142, 0.6308], ["O", 0.5212, 0.1796, 0.6014], ["H", 0.0238, 0.4181, 0.2111], ["H", 0.8256, 0.7666, 0.2208], ["H", 0.6149, 0.3417, 0.1967], ["H", 0.1931, 0.8828, 0.2008], ["H", 0.872, 0.9441, 0.9076], ["H", 0.715, 0.4747, 0.8772], ["H", 0.5201, 0.691, 0.9149], ["H", 0.6659, 0.8167, 0.8878]]}, "structure_after_r2scan": {"lattice_angstrom": [[10.97, 0.0, 0.0], [-5.485, 9.5, 0.0], [0.0, 0.0, 25.011]], "sites_fractional": [["W", 0.0897, 0.6512, 0.0606], ["S", 0.7561, 0.3178, 0.9983], ["S", 0.7568, 0.3171, 0.1233], ["W", 0.2564, 0.9847, 0.0615], ["S", 0.9229, 0.6514, 0.9982], ["S", 0.9237, 0.6507, 0.1242], ["W", 0.0905, 0.1521, 0.0613], ["S", 0.7566, 0.8172, 0.9991], ["S", 0.7564, 0.8176, 0.1244], ["W", 0.2565, 0.4845, 0.0602], ["S", 0.9237, 0.1511, 0.9982], ["S", 0.9235, 0.1522, 0.124], ["W", 0.4244, 0.8184, 0.061], ["S", 0.0895, 0.4847, 0.9976], ["S", 0.091, 0.4852, 0.123], ["W", 0.423, 0.3181, 0.0613], ["S", 0.0897, 0.9846, 0.9986], ["S", 0.0889, 0.9851, 0.1242], ["W", 0.5899, 0.651, 0.0614], ["S", 0.2568, 0.3173, 0.9979], ["S", 0.2569, 0.3201, 0.1235], ["W", 0.7572, 0.9846, 0.0611], ["S", 0.4239, 0.6518, 0.9983], ["S", 0.4223, 0.6504, 0.1237], ["W", 0.5895, 0.1504, 0.061], ["S", 0.2573, 0.8189, 0.9983], ["S", 0.2569, 0.8167, 0.1234], ["W", 0.7566, 0.4849, 0.0612], ["S", 0.4228, 0.151, 0.9986], ["S", 0.4231, 0.1512, 0.1243], ["W", 0.9232, 0.8175, 0.0614], ["S", 0.5898, 0.4845, 0.9985], ["S", 0.5899, 0.4852, 0.1241], ["W", 0.9238, 0.3182, 0.0607], ["S", 0.591, 0.9847, 0.998], ["S", 0.591, 0.9844, 0.1239], ["O", 0.4625, 0.5235, 0.6613], ["O", 0.0607, 0.6594, 0.7488], ["O", 0.2187, 0.5479, 0.7065], ["O", 0.8492, 0.7538, 0.2592], ["O", 0.2349, 0.1989, 0.2293], ["O", 0.0837, 0.2641, 0.516], ["O", 0.3646, 0.6896, 0.5921], ["Al", 0.8771, 0.2328, 0.6856], ["Al", 0.1046, 0.2649, 0.7745], ["O", 0.2444, 0.6729, 0.8161], ["Dy", 0.3063, 0.0412, 0.6014], ["O", 0.5341, 0.7742, 0.2465], ["O", 0.0109, 0.5886, 0.4741], ["O", 0.4552, 0.6325, 0.339], ["Dy", 0.6705, 0.1869, 0.3807], ["O", 0.3521, 0.9272, 0.5371], ["Al", 0.135, 0.0081, 0.7848], ["Al", 0.2012, 0.7953, 0.7886], ["O", 0.5426, 0.9965, 0.4425], ["O", 0.8219, 0.9297, 0.8824], ["O", 0.4866, 0.1755, 0.3501], ["Dy", 0.0387, 0.0704, 0.6548], ["O", 0.8379, 0.9886, 0.2543], ["O", 0.8331, 0.0858, 0.458], ["Dy", 0.8129, 0.6839, 0.5527], ["O", 0.3379, 0.7848, 0.2948], ["O", 0.677, 0.5869, 0.348], ["O", 0.4948, 0.7204, 0.7346], ["Dy", 0.3209, 0.1836, 0.3963], ["Al", 0.9768, 0.8824, 0.4131], ["Dy", 0.2158, 0.6978, 0.5381], ["Al", 0.5005, 0.505, 0.5953], ["O", 0.8826, 0.1406, 0.6284], ["Dy", 0.7955, 0.5398, 0.42], ["Al", 0.4908, 0.4949, 0.3526], ["Al", 0.1155, 0.6967, 0.4229], ["O", 0.7797, 0.5378, 0.8448], ["O", 0.4226, 0.4163, 0.414], ["O", 0.9549, 0.6158, 0.5915], ["Dy", 0.0045, 0.7422, 0.6688], ["Dy", 0.831, 0.0154, 0.8032], ["Dy", 0.9525, 0.3534, 0.483], ["Al", 0.6619, 0.9452, 0.4682], ["O", 0.599, 0.9398, 0.3375], ["O", 0.0956, 0.4719, 0.5649], ["O", 0.0721, 0.1156, 0.8112], ["Dy", 0.6736, 0.7306, 0.6917], ["Dy", 0.9956, 0.0456, 0.5106], ["O", 0.8031, 0.3169, 0.5607], ["Dy", 0.686, 0.3822, 0.6673], ["O", 0.6133, 0.3505, 0.2359], ["O", 0.5989, 0.7799, 0.4379], ["Dy", 0.8736, 0.6924, 0.7886], ["O", 0.9984, 0.7422, 0.3891], ["O", 0.6642, 0.5252, 0.4893], ["O", 0.8977, 0.9192, 0.359], ["Al", 0.3941, 0.9928, 0.4731], ["Dy", 0.4766, 0.784, 0.8087], ["O", 0.109, 0.0306, 0.5773], ["O", 0.2734, 0.1486, 0.6693], ["O", 0.1723, 0.6389, 0.3693], ["O", 0.3616, 0.4241, 0.5502], ["O", 0.4209, 0.1634, 0.4722], ["O", 0.0422, 0.925, 0.7242], ["O", 0.5367, 0.3018, 0.7289], ["Dy", 0.4729, 0.5696, 0.4779], ["O", 0.0258, 0.3556, 0.4051], ["Al", 0.377, 0.6474, 0.2782], ["O", 0.6918, 0.1687, 0.6958], ["Dy", 0.4128, 0.7783, 0.3948], ["O", 0.2043, 0.9325, 0.2375], ["Al", 0.3559, 0.2337, 0.7277], ["O", 0.2268, 0.8386, 0.6412], ["Al", 0.1835, 0.3698, 0.5686], ["Dy", 0.7044, 0.8088, 0.3133], ["O", 0.1718, 0.3233, 0.636], ["Dy", 0.61, 0.3167, 0.5228], ["O", 0.0033, 0.605, 0.2769], ["Al", 0.544, 0.7916, 0.5798], ["O", 0.7408, 0.3268, 0.4533], ["O", 0.102, 0.857, 0.8211], ["Dy", 0.1493, 0.7958, 0.3127], ["O", 0.8104, 0.4231, 0.3509], ["O", 0.7653, 0.8148, 0.7713], ["Dy", 0.7827, 0.5263, 0.2823], ["Al", 0.2473, 0.3296, 0.2726], ["O", 0.2413, 0.4846, 0.2619], ["Dy", 0.6765, 0.0932, 0.6029], ["O", 0.0967, 0.0622, 0.4322], ["Dy", 0.0509, 0.021, 0.2688], ["O", 0.8353, 0.1997, 0.3276], ["O", 0.7853, 0.6012, 0.7077], ["O", 0.0992, 0.227, 0.3121], ["O", 0.2031, 0.0256, 0.3291], ["Al", 0.2853, 0.4402, 0.6843], ["Al", 0.1305, 0.5441, 0.7669], ["Al", 0.5086, 0.91, 0.2759], ["O", 0.64, 0.9372, 0.538], ["O", 0.2637, 0.8661, 0.4308], ["O", 0.9116, 0.4038, 0.6657], ["Dy", 0.4049, 0.158, 0.268], ["O", 0.5927, 0.8742, 0.6427], ["O", 0.9376, 0.3587, 0.234], ["O", 0.8993, 0.8185, 0.4779], ["O", 0.6399, 0.4703, 0.5952], ["Dy", 0.964, 0.1454, 0.3811], ["O", 0.2702, 0.3345, 0.7416], ["O", 0.5784, 0.7322, 0.879], ["O", 0.365, 0.8889, 0.7536], ["O", 0.323, 0.6542, 0.4731], ["Dy", 0.0219, 0.4346, 0.3232], ["Dy", 0.5316, 0.1074, 0.7619], ["Al", 0.9455, 0.4502, 0.5977], ["O", 0.5521, 0.0663, 0.2451], ["O", 0.5984, 0.6728, 0.5626], ["O", 0.3183, 0.1095, 0.7787], ["O", 0.6295, 0.0119, 0.809], ["Dy", 0.3671, 0.7651, 0.6765], ["O", 0.9575, 0.1681, 0.7297], ["O", 0.3999, 0.3563, 0.3077], ["O", 0.059, 0.3835, 0.7969], ["Dy", 0.7852, 0.1457, 0.2464], ["O", 0.8641, 0.8189, 0.63], ["O", 0.5376, 0.1861, 0.6028], ["H", 0.9988, 0.4487, 0.218], ["H", 0.8296, 0.7754, 0.2239], ["H", 0.6421, 0.3163, 0.2058], ["H", 0.2033, 0.8895, 0.2038], ["H", 0.9007, 0.9389, 0.9024], ["H", 0.7305, 0.481, 0.8749], ["H", 0.5337, 0.684, 0.9117], ["H", 0.6847, 0.8072, 0.8865]]}, "definitions": "The barrier for holes is the channel's valence edge less the insulator's, and that for electrons is the insulator's conduction edge less the channel's. By our own rule, the glass's valence edge passes over one filled level for every 20 anions, which in oxides usually puts it 0.2 to 0.7 eV under the highest, and with nitrogen can put it further. Its conduction edge passes over up to as many empty levels that are spread over fewer than ten atoms.", "run_times": ["r²SCAN and HSE06 on the channel in our DFT code, 2 runs (3 to 12 atoms): 22 to 28 s each on 16 vCPUs (AMD EPYC, Intel Xeon).", "melt, quench and vibrations of the glass with PET-MAD, 6 runs (105 atoms): 849 to 992 s each on 4 vCPUs (Intel Xeon).", "r²SCAN relaxation of the glass in our DFT code, 6 runs (105 atoms): 105 to 225 s each on 16 vCPUs (AMD EPYC).", "levels of the glass in our DFT code, once with HSE06 and twice with dielectric-dependent PBE0, 6 runs (105 atoms): 198 to 584 s each on 16 vCPUs (AMD EPYC, Intel Xeon).", "melt and quench of the film with PET-MAD, 16 runs (132 atoms): 910 to 2,129 s each on 4 vCPUs (AMD EPYC, Intel Xeon).", "relaxation of the sheet on the film with PET-MAD and D3, 16 runs (168 atoms): 279 to 630 s each on 4 vCPUs (AMD EPYC, Intel Xeon).", "r²SCAN+rVV10 relaxation of the stack in our DFT code, 16 runs (168 atoms): 64 to 217 s each on 16 vCPUs (AMD EPYC, Intel Xeon)."]}